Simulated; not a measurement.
{"step": "MeCpH* → (MeCp)* + H*", "abbreviations": {"MeCpH": "1-methylcyclopentadiene, C6H8", "MeCp": "methylcyclopentadienyl, C6H7"}, "face": "Pt(111)", "about": "Part of a network of reactions for the thermal atomic layer deposition of Pt on itself. The slab was cut from the crystal at rev-vdW-DF2's lattice (a = 3.954 Å), and is 6.8 Å thick, with its lowest 50% of atoms held. In rev-vdW-DF2's tests of this slab with Cl, CO and an adatom, a finer k-mesh than the energies' moved an energy of adsorption by up to 0.02 eV (1.5%), a wider cell (where the site was the same) by 0.03 eV (1.7%), and more held layers by 0.04 eV (2.7%), where the percentages are of those energies' mean size.", "method": "Plane-wave PAW DFT in our DFT code. rev-vdW-DF2 made the structures and vibrations, from starts that learned potentials proposed, and r²SCAN+rVV10, optB88-vdW and RPBE are single points on those structures. optB88-vdW is close kin to rev-vdW-DF2, so their agreement shows little, and RPBE has no dispersion, so it binds large fragments too weakly. A star marks what is adsorbed. Each fragment is alone in its cell on a clean face, where a film that grows is crowded and rough. Energies are electronic, with no zero-point energy unless they say so. The slab is Pt76, with its lowest 38 atoms held, in a cell of 1.29 nm² by 25 Å, with a dipole correction. Its k-mesh is 2×2 shifted for structures and 3×3 shifted for energies, which are extrapolated from a Gaussian smearing of 0.2 eV. Each energy had a search for lower electronic states. rev-vdW-DF2's also tested for a magnet, and the other methods have spin only where it found one. Wavenumbers are with the slab held still, so by the reduced mass the stretch of a bond to one of its atoms is too low, by up to about half where that atom is much the lighter. Reactants and products are each at their lowest found, and apart, from runs that aren't among those timed here. Free molecules and solids were relaxed in rev-vdW-DF2 too, in cells and meshes of their own, and each method has one cutoff for them and the slab. Atoms count as bonded within 1.22 times the sum of their covalent radii plus 0.1 Å, and hollows of different stacking aren't told apart.", "search": "The learned potential PET-MAD began 18 scans and 40 guesses with the bonds half made, and refined the lowest, which it also tried at 24 other places. Another learned potential climbed from 32 copies of the lowest tops. DFT tried 4 of the lowest paths, and a lower one may exist. Moves between sites and conformers are taken to be faster than the step. One calculator jumped between all these structures, which is the likely cause of any warning on its trajectory's energy.", "known_errors": ["Against 15 barriers of small molecules on Ru, Rh, Ir and NiAl, derived from measurements (three are those of functionals that match molecular beams, one of them RPBE), the mean absolute error was 0.41 eV (46% of the mean size) in rev-vdW-DF2, 0.50 (55%) in r²SCAN+rVV10, 0.35 (39%) in optB88-vdW and 0.16 (18%) in RPBE. On average rev-vdW-DF2 put the 7 from the gas 0.56 eV (77%) too low, the 5 splittings on the surface 0.29 eV (31%) too low and the 3 recombinations 0.28 eV (22%) too high. In rev-vdW-DF2, 29 differences between them of over 0.2 eV (0.87 on average) were 58% off, and 86% had the right sign. So rev-vdW-DF2 missed our pass mark (0.2 eV and 25%, with differences under 50% off and 85% right in sign). RPBE met it. Trends between faces are barely tested. No measured case had a halogen, a precursor or a large ligand, or was on Mo or a silicide.", "A random 162 steps were searched again on PET-MAD alone, about three times as hard and from another seed. In rev-vdW-DF2 its top was over 0.1 eV lower (about 14% of a typical barrier) in 24, and that much higher in 11. Only 10 of the lower ones were converged saddles that lead to the products, and those were at most 0.5 eV lower.", "As a test of the program alone, VASP made r²SCAN+rVV10 single points on the same structures for 1099 steps of smaller fragments without spin. Its barriers differed from our DFT code's by a mean 0.004 eV (0.6% of their mean size), and by at most 0.03."], "outcome": "The top is a saddle that was converged on DFT's forces, with a negative curvature along its mode. DFT relaxations from its two sides gave the structures before and after it. Those could stop at 0.05 eV/Å, so either may be a shelf and no true minimum.", "top_above_the_reactants_eV": {"rev-vdW-DF2": 0.7, "r²SCAN+rVV10": 0.75, "optB88-vdW": 0.71, "RPBE": 0.7, "range": "0.05 eV, 7% of their mean size (0.05 eV without RPBE)"}, "top_above_the_free_molecule_eV": {"rev-vdW-DF2": -1.72, "r²SCAN+rVV10": -2.15, "optB88-vdW": -1.61, "RPBE": -0.01, "range": "2.14 eV, 156% of their mean size (0.54 eV without RPBE)", "signs": "too near zero to tell"}, "reaction_energy_eV": {"rev-vdW-DF2": -0.16, "r²SCAN+rVV10": -0.29, "optB88-vdW": -0.04, "RPBE": -0.02, "range": "0.27 eV, 212% of their mean size (0.25 eV without RPBE)", "signs": "too near zero to tell"}, "rates": {"about": "By transition-state theory, at kT/h over the highest in free energy of the top and the two sides, with no tunnelling, diffusion or count of equivalent paths. Where two fragments meet, a constant is per site, and is to be multiplied by both coverages. The adsorbate's atoms vibrate harmonically on a rigid slab, with imaginary modes and those under 50 cm⁻¹ raised to that, which understates the entropy of what is loosely bound.", "°C": [200, 300, 400], "forward": {"rev-vdW-DF2_zero_point_change_to_the_top_eV": -0.19, "rev-vdW-DF2_prefactor_over_the_top_at_300_°C_per_s": "3.1e+13", "log10_rate_constant_per_s": {"rev-vdW-DF2": [8.0, 9.1, 9.8], "r²SCAN+rVV10": [7.5, 8.6, 9.4], "optB88-vdW": [7.9, 9.0, 9.7], "RPBE": [8.0, 9.0, 9.8], "range": [0.5, 0.5, 0.4], "range_without_RPBE": [0.5, 0.5, 0.4]}}, "backward": {"rev-vdW-DF2_zero_point_change_to_the_top_eV": -0.04, "rev-vdW-DF2_prefactor_over_the_top_at_300_°C_per_s": "2.6e+13", "log10_rate_constant_per_s": {"rev-vdW-DF2": [4.6, 6.2, 7.3], "r²SCAN+rVV10": [2.7, 4.6, 6.0], "optB88-vdW": [5.8, 7.1, 8.1], "RPBE": [6.1, 7.4, 8.4], "range": [3.4, 2.8, 2.4], "range_without_RPBE": [3.1, 2.5, 2.1]}}, "from_the_gas": {"about": "Of an ideal gas that is trapped at every collision, and then either leaves or takes this step, on 15 sites a nm².", "collisions_per_site_and_s_at_10_Pa": [9000.0, 8200.0, 7600.0], "log10_chance_per_collision": {"rev-vdW-DF2": [0.0, 0.0, 0.0], "r²SCAN+rVV10": [0.0, 0.0, 0.0], "optB88-vdW": [0.0, 0.0, 0.0], "RPBE": [-4.3, -4.4, -4.5], "range": [4.3, 4.4, 4.5], "range_without_RPBE": [0.0, 0.0, 0.0]}}}, "in_rev-vdW-DF2": {"apart": {"MeCpH*": "C to 1 Pt (×4)", "(MeCp)*": "C to 1 Pt (×5)", "H*": "H to 3 Pt"}, "along_the_path": {"before": {"eV_against_the_top_on_the_structures_mesh": -0.7, "parting_C12–H13_Å": 1.1, "bonded": "C to 1 Pt (×4)"}, "top": {"eV_against_the_top_on_the_structures_mesh": 0.0, "parting_C12–H13_Å": 1.54, "bonded": "C to 1 Pt (×3); H to 1 Pt"}, "after": {"eV_against_the_top_on_the_structures_mesh": -0.62, "parting_C12–H13_Å": 2.91, "bonded": "C to 1 Pt (×5); H to 1 Pt"}}, "at_the_top": {"bonds_to_the_slab_Å": {"C6–Pt(s)": [2.22], "C8–Pt(s)": [2.12], "C10–Pt(s)": [2.13], "H13–Pt(s)": [1.65]}, "own_bonds_Å": {"C1–C5": 1.49, "C5–C6": 1.43, "C6–C8": 1.49, "C8–C10": 1.51, "C5–C12": 1.42, "C10–C12": 1.48}, "bader_charge_e": 0.25, "bader_charges_e": {"C1": 0.02, "C5": 0.0, "C6": -0.06, "C8": -0.04, "C10": -0.05, "C12": -0.06}, "work_function_eV": {"clean": 5.95, "with_it": 4.79}, "d_band_centre_of_the_bonded_atoms_when_clean_eV": -2.18, "largest_move_of_a_slab_atom_Å": 0.2, "wavenumbers_cm-1": "637i 77 102 125 139 176 290 327 390 410 540 595 604 672 743 767 849 880 896 903 919 932 985 991 1009 1139 1192 1225 1267 1302 1352 1410 1414 1435 1498 2921 2955 2968 3026 3032 3051 3070", "structure_Å": "C1 0.00 0.00 3.31; H2 0.58 0.91 3.11; H3 -0.05 -0.16 4.40; H4 0.54 -0.86 2.87; C5 -1.37 0.09 2.75; C6 -1.99 1.28 2.21; H7 -1.60 2.27 2.46; C8 -3.45 1.04 2.05; H9 -4.13 1.65 2.66; C10 -3.60 -0.46 2.15; H11 -4.52 -0.84 2.60; C12 -2.31 -0.97 2.68; H13 -1.58 -1.80 1.61; H14 -2.26 -1.86 3.32; Pt(s) -1.34 0.81 0.14; Pt(s) -3.99 1.77 0.13; Pt(s) -3.74 -1.00 0.10; Pt(s) -1.12 -2.10 0.05"}}, "notes": ["No barrier was sought between the gas and its adsorbed state."], "run_times": ["a search for a fragment's poses with the learned potential PET-MAD (90 atoms): 797 s on 16 vCPUs (Intel Xeon).", "a search for a step's saddles with the learned potential PET-MAD (90 atoms): 1,261 s on 16 vCPUs (Intel Xeon).", "rev-vdW-DF2 search for a saddle and its ends in our DFT code, with the learned potential PET-MAD choosing the steps, 2 runs (90 atoms): 1,049 to 2,350 s each on 16 vCPUs (AMD EPYC).", "rev-vdW-DF2 relaxation of a slab in our DFT code (76 atoms): 85 s on 16 vCPUs (Intel Xeon).", "rev-vdW-DF2 single point on a slab in our DFT code, with a search for lower electronic states, 3 runs (76 to 90 atoms): 26 to 730 s each on 16 vCPUs (AMD EPYC).", "r²SCAN+rVV10 single point on a slab in our DFT code, with a search for lower electronic states, 2 runs (76 to 90 atoms): 201 to 1,073 s each on 16 vCPUs (AMD EPYC, Intel Xeon).", "optB88-vdW single point on a slab in our DFT code, with a search for lower electronic states, 2 runs (76 to 90 atoms): 106 to 160 s each on 16 vCPUs (AMD EPYC, Intel Xeon).", "RPBE single point on a slab in our DFT code, with a search for lower electronic states, 2 runs (76 to 90 atoms): 61 to 88 s each on 16 vCPUs (AMD EPYC, Intel Xeon).", "searches for saddles and their ends with a learned potential, and not DFT (90 atoms): 17 s on one shared H100.", "rev-vdW-DF2 force constants of an adsorbate by finite differences in our DFT code, 3 runs (90 atoms): 983 to 1,091 s each on 16 vCPUs (AMD EPYC, Intel Xeon)."]}